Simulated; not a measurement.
{"formula": "Hf4Ru12C3", "space_group": "P4/mmm", "property": "Mössbauer parameters", "of": {"nucleus": "99Ru"}, "method": {"name": "r²SCAN", "program": "dft", "known_error": "In our tests its isomer shifts missed 11 measured ones by 0.06 mm/s on average, of a range of 1.9."}, "notes": ["The parameters are for atoms at rest. Velocities are for the γ ray of 89.4 keV. The coupling is eQVzz, for the excited level's tabulated quadrupole moment Q of +231 mb (Stone, IAEA, INDC(NDS)-0833, 2021). A site's number counts its element's sites in the structure's order.", "The hyperfine field rests on the calculated magnetic order, leaves out its orbital and dipolar parts, which can be as large, and isn't given as a value. In our tests on two oxides, with parallel spins, it was 0.9 and 2.9 times the measured one.", "The isomer shift is against Ru metal, from the density at the nucleus by a straight line that is fitted to the measured shifts of 11 sites. Four of those are complex ions, which we calculated in salts of our own choice. We haven't compared this nucleus's calculated couplings with measured ones.", "Spin–orbit coupling is left out, which can move the gradients at and beside Hf. In our tests it moved some heavy elements' by next to nothing, and Bi's in Bi₂Se₃ by over half.", "The gradients are those of the magnetic state, whose order, uneven filling of the orbitals or slight distortion can give a site a gradient or an asymmetry that the structure's symmetry forbids."], "caution": "The crystal's structure or ground state is in some doubt; see the notes after the results.", "structure": {"cell": {"a": 4.055, "c": 15.892}, "sites": [["Hf", "2g", 0, 0, 0.1274], ["Hf", "2g", 0, 0, 0.3835], ["Ru", "2e", 0, 0.5, 0.5], ["Ru", "2f", 0, 0.5, 0], ["Ru", "2h", 0.5, 0.5, 0.1274], ["Ru", "2h", 0.5, 0.5, 0.3845], ["Ru", "4i", 0, 0.5, 0.2508], ["C", "1c", 0.5, 0.5, 0], ["C", "2h", 0.5, 0.5, 0.2621]], "relaxed_in": "r²SCAN", "starting_structure": "a calculated one from the Materials Project"}, "values": {"sites": {"Ru1": {"isomer_shift_mm_per_s": 0.0, "quadrupole_coupling_mm_per_s": -0.45, "Vzz_1e21_V_per_m2": -5.8, "asymmetry": 0.58, "Vzz_axis": "at right angles to c", "contact_hyperfine_field_T": null}, "Ru2": {"isomer_shift_mm_per_s": -0.27, "quadrupole_coupling_mm_per_s": -0.26, "Vzz_1e21_V_per_m2": -3.33, "asymmetry": 0.16, "Vzz_axis": "at right angles to c (towards a neighbouring C)", "contact_hyperfine_field_T": null}, "Ru3": {"isomer_shift_mm_per_s": -0.28, "quadrupole_coupling_mm_per_s": -0.1, "Vzz_1e21_V_per_m2": -1.3, "asymmetry": 0, "Vzz_axis": "along c (towards a neighbouring C)", "contact_hyperfine_field_T": null}, "Ru4": {"isomer_shift_mm_per_s": -0.1, "quadrupole_coupling_mm_per_s": -0.02, "contact_hyperfine_field_T": null}, "Ru5": {"isomer_shift_mm_per_s": -0.26, "quadrupole_coupling_mm_per_s": -0.4, "Vzz_1e21_V_per_m2": -5.18, "asymmetry": 0.16, "Vzz_axis": "at right angles to c (towards a neighbouring C)", "contact_hyperfine_field_T": null}}, "mean_isomer_shift_mm_per_s": -0.19}, "ground_state": {"method": "r²SCAN", "program": "dft", "energy_above_hull_meV_per_atom": 64, "magnetic_order": "antiferromagnetic", "kind_of_order_is_decided_in_this_method": false}, "notes_on_the_results": {"notes": ["At Ru1 the calculation gives a contact hyperfine field of size 2.7 T.", "At Ru2, a coarser mesh of k-points changes the quadrupole coupling by 0.02 mm/s.", "At Ru2 the calculation gives a contact hyperfine field of zero.", "At Ru3, a coarser mesh of k-points changes the quadrupole coupling by 0.01 mm/s.", "At Ru3 the calculation gives a contact hyperfine field of size 0.3 T.", "At Ru4, a coarser mesh of k-points changes the quadrupole coupling by 0.02 mm/s.", "So its gradient, in 10²¹ V/m², isn't given as a value: Vzz = −0.22 along c (towards a neighbouring C) and η = 0.", "At Ru4 the calculation gives a contact hyperfine field of size 2.5 T.", "At Ru5 the calculation gives a contact hyperfine field of size 0.5 T.", "By Löwdin's projections, Ru1's d orbitals hold 7.26 electrons, and dxy + dx²−y² − (dxz + dyz)/2 − dz² is +0.12, with z along the axis of Vzz; Ru2's d orbitals hold 7.26 electrons, and dxy + dx²−y² − (dxz + dyz)/2 − dz² is +0.49, with z along the axis of Vzz; Ru5's d orbitals hold 7.27 electrons, and dxy + dx²−y² − (dxz + dyz)/2 − dz² is +0.45, with z along the axis of Vzz. These counts move charge from anions to cations, so they compare only between sites with like neighbours, and to about 0.03 electron. A positive imbalance makes Vzz more positive, but uneven p orbitals, which aren't counted, often outweigh it.", "The remaining notes are on the crystal's structure and ground state.", "The magnetic order is undecided, since the lowest states are too close to rank with confidence. DFT often gives a metal weak moments that the real one lacks, so this one's may not be real."]}, "run_times": {"this_property": ["r²SCAN single point with electric field gradients, 2 runs (38 atoms, spin-polarised): 2.2 min (98 k-points) and 3.2 min (196 k-points) on 16 vCPUs (Intel Xeon).", "r²SCAN single point (38 atoms, 162 k-points, spin-polarised): 81 s on 16 vCPUs (AMD EPYC).", "Together these used 1.8 vCPU-hours."]}}